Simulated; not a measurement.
{"formula": "SrCrSeO6", "space_group": "C2", "property": "band gap", "method": {"name": "HSE06, without phonons or spin–orbit coupling", "program": "dft", "known_error": "In our tests on 44 magnetic insulators of 3d metals, HSE06 missed the measured gap, mostly an edge of absorption, by 0.7 eV on average, and was usually too wide."}, "notes": ["Whether the gap is direct is judged in the zone of the magnetic cell, which is twice as large as the crystal's primitive cell and folds its bands.", "Excitations within a partly filled d shell can absorb light far below this gap.", "The remaining notes are on the crystal's structure and ground state.", "r²SCAN can choose the wrong magnetic order, or give one to a crystal that really has none."], "structure": {"cell": {"a": 5.018, "b": 8.44, "c": 5.384, "beta": 91.48}, "sites": [["Sr", "2a", 0, 0, 0], ["Cr", "2b", 0, 0.6734, 0.5], ["Se", "2b", 0, 0.33, 0.5], ["O", "4c", 0.1173, 0.4889, 0.6909], ["O", "4c", 0.1805, 0.1914, 0.6916], ["O", "4c", 0.2051, 0.8041, 0.6961]], "relaxed_in": "r²SCAN", "starting_structure": "a calculated one from the Alexandria database"}, "values": {"band_gap_eV": 2.88, "gap_type": "direct", "least_direct_gap_eV": 2.88}, "ground_state": {"method": "r²SCAN", "program": "dft", "energy_above_hull_meV_per_atom": 125, "band_gap_eV": 0.96, "magnetic_order": "antiferromagnetic"}, "run_times": {"this_property": ["HSE06 single point with band energies (18 atoms, 32 k-points, bands at 2 k-points, spin-polarised): 81 s on 16 vCPUs (AMD EPYC)."]}}